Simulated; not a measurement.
{"formula": "Cs2TlVF6", "space_group": "R-3m", "property": "magnetic ordering temperature, exchange couplings and magnons", "method": {"name": "r²SCAN+U (U = 1 eV on V) fit to collinear orders' energies, with a classical Monte Carlo", "program": "The DFT code and UppASD 6.0.2", "known_error": "On oxides and fluorides with a U it was mostly too low, and came within a quarter of the measured ordering temperature for 7 of 9 in our first test but only 1 of 11 in a second, where it gave 0.1 to 2 times the measured one, and it was far too high for a ferromagnetic iodide."}, "notes": ["These values belong to the calculated collinear order, which may well not be the real one, and another order would have others.", "The couplings are from the energies of collinear orders, with the relaxed crystal held. 12 runs were made, in cells of up to 40 atoms. The k-meshes have 12 to 36 points.", "The model leaves out anisotropy, which can hold a collinear order against a small gain.", "The Curie–Weiss temperature is much rougher than an ordering temperature, and can have the wrong sign where couplings compete.", "A coupling's neighbours are the number of such pairs that an atom of its first site has, on average.", "With the same couplings, quantum spins S would have mean-field and Curie–Weiss temperatures (S + 1)/S times as large as these classical ones.", "With a U the couplings and magnons may still be too strong. Classical spins order too low, which can hide that in the temperature.", "The values leave out spin–orbit coupling.", "The remaining notes are on the crystal's structure and ground state.", "In our tests on five chlorides and bromides, the gap in r²SCAN with a U was up to 1.5 eV too narrow. We have tested no fluoride, whose gap may be several eV too narrow.", "r²SCAN+U can choose the wrong magnetic order, or give one to a crystal that really has none.", "With a U, an order of the d orbitals can distort a crystal far more than it really does."], "caution": "Some of these results are doubtful; see the notes after them.", "values": {"curie_temperature_K": null, "mean_field_temperature_K": null, "curie_weiss_temperature_K": -0.17, "model_keeps_the_order": false, "magnon_bandwidth_meV": null, "mean_spins_with_what_they_induce_μB": {"V": 2.0}, "chief_couplings": [{"pair": "V–V", "distance_Å": 6.51, "neighbours": 6, "J_meV": -0.01}, {"pair": "V–V", "distance_Å": 6.54, "neighbours": 6, "J_meV": 0.01}, {"pair": "V–V", "distance_Å": 9.23, "neighbours": 6, "J_meV": -0.01}]}, "structure": {"cell": {"a": 6.513, "c": 16.058}, "sites": [["Cs", "6c", 0, 0, 0.249], ["Tl", "3a", 0, 0, 0], ["V", "3b", 0, 0, 0.5], ["F", "18h", 0.141, 0.859, 0.5702]], "relaxed_in": "r²SCAN+U (U = 1 eV on V)", "starting_structure": "a measured one from the Crystallography Open Database"}, "ground_state": {"method": "r²SCAN+U", "program": "dft", "energy_above_hull_meV_per_atom": 0, "magnetic_order": "ferromagnetic", "kind_of_order_is_decided_in_this_method": false}, "notes_on_the_results": {"notes": ["They are fitted to E = −Σ J e·e over pairs of unit vectors, so a positive J favours parallel spins. There are 3 couplings, out to 9.2 Å, which take in those of longer bonds. The fit misses the energies by 0.00 meV per spin, where those energies span 0.08 meV per spin. One of the orders lies 0.06 meV per spin below the calculated order.", "All of one atom's couplings add up to: V −0.04 meV.", "Cooled in UppASD, the model ends in another collinear order, 0.06 meV per spin below this order. In that state the V–V pairs at 6.51 Å that are parallel in this order have a mean cosine of −0.33, and the V–V pairs at 9.23 Å that are parallel in this order have a mean cosine of −1.00.", "In a classical Monte Carlo (UppASD) the cooled state orders at 0.21 K, against 0.31 K in mean field. Since that state isn't the collinear order that was calculated, neither of its temperatures is given as a value. The order's stiffness depends on distant couplings, which stand in for all longer ones, so the Monte Carlo's figure is rough.", "The remaining notes are on the crystal's structure and ground state.", "The crystal's structure is within 0.1 Å of space group Fm-3m.", "The crystal's relaxation began in space group Fm-3m with 10 atoms in the primitive cell, and didn't keep that symmetry.", "The magnetic order is undecided, since the lowest states are too close to rank with confidence."]}, "run_times": {"this_property": ["r²SCAN+U single point, 6 runs (20 atoms, spin-polarised): from 16 s (36 k-points) to 25 s (24 k-points) on 4 vCPUs (AMD EPYC), summing to 2.0 min.", "r²SCAN+U single point, 6 runs (40 atoms, spin-polarised): from 12 s (12 k-points) to 21 s (18 k-points) on 16 vCPUs (AMD EPYC), summing to 99 s.", "UppASD, classical Heisenberg Monte Carlo temperature scan with the model's ground state (1 spin and 9 couplings per cell, supercells of some thousands of spins): 18 s on 16 vCPUs (Intel Xeon).", "Together these used 39 vCPU-minutes."]}}